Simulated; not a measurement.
{"material": "La₀.₅Y₀.₅ScO₃/NaTaO₃ on La₀.₅Y₀.₅ScO₃(001)", "family": "junctions of perovskite oxides", "design": {"substrate": "La0.5Y0.5ScO3", "face": "001", "first": "La0.5Y0.5ScO3", "second": "NaTaO3"}, "junction": "La₀.₅Y₀.₅ScO₃/NaTaO₃ on La₀.₅Y₀.₅ScO₃(001)", "structure": "perovskite", "substrate": "La₀.₅Y₀.₅ScO₃", "face": "(001)", "method": {"program": "dft", "version": "0.2.0 for most permittivities and relaxations of superlattices", "settings": "PAW at 520 eV. Each layer is relaxed in r²SCAN as a strained bulk crystal. Its band edges are those of a dielectric-dependent hybrid, which is PBE0 with its share of exact exchange set once to the inverse of the layer's electronic permittivity in r²SCAN. r²SCAN adds the shifts from a finer k-mesh and from spin–orbit coupling. The potentials at the atoms of an r²SCAN superlattice line up the two layers, whose middles are held while the interfaces relax, and the barriers are the mean of its two interfaces'."}, "check_against_measurements": {"summary": "The barrier for holes was compared with five measured junctions (Schafranek et al., 2011; Treske et al., 2015; Baniecki et al., 2017; Kim et al., 2019; Hoffmann et al., 2026), which are too few for a verdict. Two of the five are photoemission values that their authors think 0.3 and 0.4 eV too small, and two more junctions were left out since laboratories disagree. Its mean error was 0.58 eV in a value, more than the measured values' mean size of 0.34 eV, and 0.43 eV in a change between two junctions, which beats predicting no change (0.73 eV) only through one of the five. Two barriers calculated as 1.1 eV were measured as 0.16 and 0.30 eV, and one calculated as −0.54 eV as 0.15 eV. HSE06, which hadn't been chosen beforehand, did better on the same five, with 0.37 eV in a value and 0.16 eV in a change. The barrier for electrons did worse than predicting no change, with a mean error of 1.2 eV on six junctions, whose values were derived from valence offsets and gaps, or from tunnelling fits that their authors call underestimates (Kim et al., 2017 and 2019; Cho et al., 2021). Alloys and the gaps are unchecked.", "properties": {"barrier for holes": {"bar": "missed, with too few cases, an error in a change of 0.43 eV, against a bar of 0.35 and 0.73 for predicting no change, and an error in a value of 0.58 eV, against a bar of 0.17", "least_change_taken_as_resolved": "0.75 eV"}}, "failed": {"barrier for electrons": "an error in a change of 0.83 eV, against a bar of 0.13 and 0.27 for predicting no change"}}, "warnings": "An alloy is one small ordered cell, the interfaces are undoped, and the atoms don't vibrate. Whether a layer could be grown, or would relax its strain, separate or take another structure, is untested. Each bulk layer keeps a centre of inversion, so a ferroelectric is calculated unpolarised. The superlattice's free planes can polarise. In five junctions with a titanate, barring their moves in the plane changed the r²SCAN line-up by up to 0.05 eV. Relaxed in the DFT code's r²SCAN, eleven alloys' lattice constants lay from 0.1% below to 0.8% above the interpolated ones, so an alloy's strains can be out by that much. Two B cations in equal amounts are in rock-salt order, whose gap may be far from a random alloy's. The layers share an AO plane at one interface and a BO₂ plane at the other, and the barriers are the mean of the two. Those planes leave no charge even where the cations' valences differ, so any electron gas is left out.", "definitions": "The barrier for electrons is the second layer's conduction edge less the first's, and that for holes is the first's valence edge less the second's. Of the four methods, the last is the result, and the only one that the check against measurements speaks of. The substrate only sets the lattice in the plane. Strain is positive under tension, against a lattice that in an alloy is interpolated linearly between calculated ones.", "barriers_from_the_first_layer_into_the_second_eV": {"r²SCAN": {"electrons": -1.954, "holes": 0.198}, "HSE06": {"electrons": -2.262, "holes": 0.163}, "dielectric-dependent hybrid": {"electrons": -2.263, "holes": 0.097}, "that hybrid with spin–orbit coupling": {"electrons": -2.386, "holes": 0.119}}, "calculated_alignment": "staggered (type II)", "layers": [{"material": "La₀.₅Y₀.₅ScO₃", "is_an_ordered_model_of_an_alloy": true, "strains_along_the_cell_vectors_in_the_plane_percent": [0.0, 0.0], "principal_strains_in_the_plane_percent": [0.0, 0.0], "strain_along_the_growth_percent": 0.28, "mean_bonds_A": {"Sc–O": 2.104}, "mean_B_O_B_angles_degrees": {"in the plane": 145.0, "across the plane": 142.2}, "electronic_permittivity_r2scan": 4.5, "share_of_exact_exchange": 0.222, "orbitals_of_the_edges_r2scan": {"valence": {"O 2p": 0.952, "La 5p": 0.012, "La 5d": 0.012, "Y 4d": 0.015}, "conduction": {"O 2p": 0.038, "Sc 3d": 0.688, "La 5d": 0.098, "La 4f": 0.153, "Y 4d": 0.023}}, "gap_eV": {"r²SCAN": 4.562, "HSE06": 5.861, "dielectric-dependent hybrid": 6.325, "that hybrid with spin–orbit coupling": 6.313}, "structure_before_relaxing_A": {"symbols": ["O", "O", "O", "O", "O", "O", "O", "O", "O", "O", "O", "O", "Sc", "Sc", "Sc", "Sc", "La", "Y", "La", "Y"], "cell": [[5.653, 0.0, 0.0], [0.0, 5.653, 0.0], [0.0, 0.0, 7.995]], "positions": [[1.271925, 1.554575, -0.199864], [4.098425, 1.271925, 0.199864], [1.554575, 4.381075, -0.199864], [4.381075, 4.098425, 0.199864], [0.282666, 0.0, 1.99875], [2.543834, 2.8265, 1.99875], [1.271925, 1.554575, 4.197364], [4.098425, 1.271925, 3.797636], [1.554575, 4.381075, 4.197364], [4.381075, 4.098425, 3.797636], [-0.282666, 0.0, 5.99625], [3.109166, 2.8265, 5.99625], [0.0, 0.0, 0.0], [2.8265, 2.8265, 0.0], [0.0, 0.0, 3.9975], [2.8265, 2.8265, 3.9975], [2.8265, 0.0, 1.99875], [0.0, 2.8265, 1.99875], [2.8265, 0.0, 5.99625], [0.0, 2.8265, 5.99625]]}, "structure_after_relaxing_A": {"symbols": ["O", "O", "O", "O", "O", "O", "O", "O", "O", "O", "O", "O", "Sc", "Sc", "Sc", "Sc", "La", "Y", "La", "Y"], "cell": [[5.653, 0.0, 0.0], [0.0, 5.653, 0.0], [0.0, 0.0, 8.017185]], "positions": [[1.106468, 1.728675, 7.497198], [3.967529, 1.140489, 0.43482], [1.685471, 4.512511, 7.582365], [4.546532, 3.924325, 0.519987], [0.558162, 0.320063, 2.004296], [2.11517, 2.987919, 2.004296], [1.106468, 1.728675, 4.52858], [3.967529, 1.140489, 3.573772], [1.685471, 4.512511, 4.443413], [4.546532, 3.924325, 3.488605], [5.094838, -0.320063, 6.012889], [3.53783, 2.665081, 6.012889], [-0.0, -0.0, 0.0], [2.8265, 2.8265, 0.0], [-0.0, -0.0, 4.008592], [2.8265, 2.8265, 4.008592], [2.876827, -0.260937, 2.004296], [-0.089984, 2.540312, 2.004296], [2.776173, 0.260937, 6.012889], [0.089984, 3.112688, 6.012889]]}}, {"material": "NaTaO₃", "is_an_ordered_model_of_an_alloy": false, "strains_along_the_cell_vectors_in_the_plane_percent": [2.97, 2.97], "principal_strains_in_the_plane_percent": [2.97, 2.97], "strain_along_the_growth_percent": -0.47, "mean_bonds_A": {"Ta–O": 1.999}, "mean_B_O_B_angles_degrees": {"in the plane": 165.6, "across the plane": 158.3}, "electronic_permittivity_r2scan": 4.77, "share_of_exact_exchange": 0.21, "orbitals_of_the_edges_r2scan": {"valence": {"O 2p": 0.999}, "conduction": {"O 2p": 0.023, "Ta 5d": 0.974}}, "gap_eV": {"r²SCAN": 2.806, "HSE06": 3.762, "dielectric-dependent hybrid": 4.16, "that hybrid with spin–orbit coupling": 4.047}, "structure_before_relaxing_A": {"symbols": ["O", "O", "O", "O", "O", "O", "O", "O", "O", "O", "O", "O", "Ta", "Ta", "Ta", "Ta", "Na", "Na", "Na", "Na"], "cell": [[5.653, 0.0, 0.0], [0.0, 5.653, 0.0], [0.0, 0.0, 7.629876]], "positions": [[1.271925, 1.554575, -0.190723], [4.098425, 1.271925, 0.190723], [1.554575, 4.381075, -0.190723], [4.381075, 4.098425, 0.190723], [0.282685, 0.0, 1.907469], [2.543815, 2.8265, 1.907469], [1.271925, 1.554575, 4.005661], [4.098425, 1.271925, 3.624215], [1.554575, 4.381075, 4.005661], [4.381075, 4.098425, 3.624215], [-0.282685, 0.0, 5.722407], [3.109185, 2.8265, 5.722407], [0.0, 0.0, 0.0], [2.8265, 2.8265, 0.0], [0.0, 0.0, 3.814938], [2.8265, 2.8265, 3.814938], [2.8265, 0.0, 1.907469], [0.0, 2.8265, 1.907469], [2.8265, 0.0, 5.722407], [0.0, 2.8265, 5.722407]]}, "structure_after_relaxing_A": {"symbols": ["O", "O", "O", "O", "O", "O", "O", "O", "O", "O", "O", "O", "Ta", "Ta", "Ta", "Ta", "Na", "Na", "Na", "Na"], "cell": [[5.653, 0.0, 0.0], [0.0, 5.653, 0.0], [0.0, 0.0, 7.728445]], "positions": [[1.413247, 1.413289, 7.475136], [4.239747, 1.413211, 0.253309], [1.413253, 4.239789, 7.475136], [4.239753, 4.239711, 0.253309], [0.369681, -0.00016, 1.932111], [2.456819, 2.82634, 1.932111], [1.413247, 1.413289, 4.117532], [4.239747, 1.413211, 3.610913], [1.413253, 4.239789, 4.117532], [4.239753, 4.239711, 3.610913], [5.283319, 0.00016, 5.796334], [3.196181, 2.82666, 5.796334], [0.0, -0.0, -0.0], [2.8265, 2.8265, -0.0], [0.0, -0.0, 3.864223], [2.8265, 2.8265, 3.864223], [2.862482, 0.000333, 1.932111], [-0.035982, 2.826833, 1.932111], [2.790518, -0.000333, 5.796334], [0.035982, 2.826167, 5.796334]]}}], "superlattice": {"thicknesses_A": {"La₀.₅Y₀.₅ScO₃": 22.0, "NaTaO₃": 25.1}, "atoms_held": [1, 3, 6, 8, 11, 14, 17, 20, 23, 26, 29, 31, 34, 36, 39, 42, 45, 48, 51, 53, 56, 59, 63, 66, 70, 73, 76, 79, 82, 85, 89, 92, 95, 98, 102, 105, 108, 111, 115, 118], "structure_before_relaxing_A": {"symbols": ["O", "O", "O", "O", "O", "O", "O", "O", "O", "O", "O", "O", "O", "O", "O", "O", "O", "O", "O", "O", "O", "O", "O", "O", "O", "O", "O", "O", "O", "O", "O", "O", "O", "Sc", "Sc", "Sc", "Sc", "Sc", "Sc", "Sc", "Sc", "Sc", "Sc", "Sc", "La", "La", "La", "Y", "Y", "Y", "La", "La", "Y", "Y", "Y", "O", "O", "O", "O", "O", "O", "O", "O", "O", "O", "O", "O", "O", "O", "O", "O", "O", "O", "O", "O", "O", "O", "O", "O", "O", "O", "O", "O", "O", "O", "O", "O", "O", "O", "O", "O", "O", "O", "O", "Ta", "Ta", "Ta", "Ta", "Ta", "Ta", "Ta", "Ta", "Ta", "Ta", "Ta", "Ta", "Ta", "Na", "Na", "Na", "Na", "Na", "Na", "Na", "Na", "Na", "Na", "Na", "Na", "Na"], "cell": [[5.653, 0.0, 0.0], [0.0, 5.653, 0.0], [0.0, 0.0, 47.164705]], "positions": [[1.106468, 1.728675, 46.644718], [1.106468, 1.728675, 7.497198], [1.106468, 1.728675, 15.514383], [3.967529, 1.140489, 8.452005], [3.967529, 1.140489, 16.46919], [1.685471, 4.512511, 46.729885], [1.685471, 4.512511, 7.582365], [1.685471, 4.512511, 15.59955], [4.546532, 3.924325, 8.537172], [4.546532, 3.924325, 16.554357], [0.558162, 0.320063, 2.004296], [0.558162, 0.320063, 10.021481], [0.558162, 0.320063, 18.038666], [2.11517, 2.987919, 2.004296], [2.11517, 2.987919, 10.021481], [2.11517, 2.987919, 18.038666], [1.106468, 1.728675, 4.52858], [1.106468, 1.728675, 12.545765], [1.106468, 1.728675, 20.56295], [3.967529, 1.140489, 3.573772], [3.967529, 1.140489, 11.590957], [3.967529, 1.140489, 19.608142], [1.685471, 4.512511, 4.443413], [1.685471, 4.512511, 12.460598], [1.685471, 4.512511, 20.477783], [4.546532, 3.924325, 3.488605], [4.546532, 3.924325, 11.50579], [4.546532, 3.924325, 19.522975], [5.094838, 5.332937, 6.012889], [5.094838, 5.332937, 14.030074], [3.53783, 2.665081, 6.012889], [3.53783, 2.665081, 14.030074], [3.53783, 2.665081, 22.047259], [-0.0, -0.0, 0.0], [-0.0, -0.0, 8.017185], [-0.0, -0.0, 16.03437], [2.8265, 2.8265, 8.017185], [2.8265, 2.8265, 16.03437], [-0.0, -0.0, 4.008592], [-0.0, -0.0, 12.025777], [-0.0, -0.0, 20.042962], [2.8265, 2.8265, 4.008592], [2.8265, 2.8265, 12.025777], [2.8265, 2.8265, 20.042962], [2.876827, 5.392063, 2.004296], [2.876827, 5.392063, 10.021481], [2.876827, 5.392063, 18.038666], [5.563016, 2.540312, 2.004296], [5.563016, 2.540312, 10.021481], [5.563016, 2.540312, 18.038666], [2.776173, 0.260937, 6.012889], [2.776173, 0.260937, 14.030074], [0.089984, 3.112688, 6.012889], [0.089984, 3.112688, 14.030074], [0.089984, 3.112688, 22.047259], [1.413247, 1.413289, 23.726061], [1.413247, 1.413289, 31.454506], [1.413247, 1.413289, 39.182951], [4.239747, 1.413211, 24.232679], [4.239747, 1.413211, 31.961124], [4.239747, 1.413211, 39.689569], [4.239747, 1.413211, 0.253309], [1.413253, 4.239789, 23.726061], [1.413253, 4.239789, 31.454506], [1.413253, 4.239789, 39.182951], [4.239753, 4.239711, 24.232679], [4.239753, 4.239711, 31.961124], [4.239753, 4.239711, 39.689569], [4.239753, 4.239711, 0.253309], [0.369681, 5.65284, 25.911481], [0.369681, 5.65284, 33.639926], [0.369681, 5.65284, 41.368371], [2.456819, 2.82634, 25.911481], [2.456819, 2.82634, 33.639926], [2.456819, 2.82634, 41.368371], [1.413247, 1.413289, 28.096902], [1.413247, 1.413289, 35.825347], [1.413247, 1.413289, 43.553792], [4.239747, 1.413211, 27.590283], [4.239747, 1.413211, 35.318728], [4.239747, 1.413211, 43.047173], [1.413253, 4.239789, 28.096902], [1.413253, 4.239789, 35.825347], [1.413253, 4.239789, 43.553792], [4.239753, 4.239711, 27.590283], [4.239753, 4.239711, 35.318728], [4.239753, 4.239711, 43.047173], [5.283319, 0.00016, 22.047259], [5.283319, 0.00016, 29.775704], [5.283319, 0.00016, 37.504149], [5.283319, 0.00016, 45.232594], [3.196181, 2.82666, 29.775704], [3.196181, 2.82666, 37.504149], [3.196181, 2.82666, 45.232594], [-0.0, -0.0, 23.97937], [-0.0, -0.0, 31.707815], [-0.0, -0.0, 39.43626], [2.8265, 2.8265, 23.97937], [2.8265, 2.8265, 31.707815], [2.8265, 2.8265, 39.43626], [2.8265, 2.8265, -0.0], [-0.0, -0.0, 27.843593], [-0.0, -0.0, 35.572038], [-0.0, -0.0, 43.300483], [2.8265, 2.8265, 27.843593], [2.8265, 2.8265, 35.572038], [2.8265, 2.8265, 43.300483], [2.862482, 0.000333, 25.911481], [2.862482, 0.000333, 33.639926], [2.862482, 0.000333, 41.368371], [5.617018, 2.826833, 25.911481], [5.617018, 2.826833, 33.639926], [5.617018, 2.826833, 41.368371], [2.790518, 5.652667, 22.047259], [2.790518, 5.652667, 29.775704], [2.790518, 5.652667, 37.504149], [2.790518, 5.652667, 45.232594], [0.035982, 2.826167, 29.775704], [0.035982, 2.826167, 37.504149], [0.035982, 2.826167, 45.232594]]}, "structure_after_relaxing_A": {"symbols": ["O", "O", "O", "O", "O", "O", "O", "O", "O", "O", "O", "O", "O", "O", "O", "O", "O", "O", "O", "O", "O", "O", "O", "O", "O", "O", "O", "O", "O", "O", "O", "O", "O", "Sc", "Sc", "Sc", "Sc", "Sc", "Sc", "Sc", "Sc", "Sc", "Sc", "Sc", "La", "La", "La", "Y", "Y", "Y", "La", "La", "Y", "Y", "Y", "O", "O", "O", "O", "O", "O", "O", "O", "O", "O", "O", "O", "O", "O", "O", "O", "O", "O", "O", "O", "O", "O", "O", "O", "O", "O", "O", "O", "O", "O", "O", "O", "O", "O", "O", "O", "O", "O", "O", "Ta", "Ta", "Ta", "Ta", "Ta", "Ta", "Ta", "Ta", "Ta", "Ta", "Ta", "Ta", "Ta", "Na", "Na", "Na", "Na", "Na", "Na", "Na", "Na", "Na", "Na", "Na", "Na", "Na"], "cell": [[5.653, 0.0, 0.0], [0.0, 5.653, 0.0], [0.0, 0.0, 47.164705]], "positions": [[1.162498, 1.819519, 46.946722], [1.106468, 1.728675, 7.497198], [1.106131, 1.720078, 15.510206], [3.967529, 1.140489, 8.452005], [3.947383, 1.129044, 16.469179], [1.825053, 4.579692, 46.954778], [1.685471, 4.512511, 7.582365], [1.666991, 4.500816, 15.589009], [4.546532, 3.924325, 8.537172], [4.523849, 3.936134, 16.629274], [0.515901, 0.312385, 2.008702], [0.558162, 0.320063, 10.021481], [0.559816, 0.314407, 18.058161], [2.180679, 2.983732, 1.976787], [2.11517, 2.987919, 10.021481], [2.113114, 3.001427, 18.06495], [1.122208, 1.751906, 4.515876], [1.106468, 1.728675, 12.545765], [1.010694, 1.800066, 20.478936], [3.98491, 1.175135, 3.583162], [3.967529, 1.140489, 11.590957], [4.006228, 1.222915, 19.542712], [1.712833, 4.545796, 4.407951], [1.685471, 4.512511, 12.460598], [1.588786, 4.47001, 20.536497], [4.560631, 3.94129, 3.487076], [4.546532, 3.924325, 11.50579], [4.544521, 3.931875, 19.701997], [5.101474, 5.336835, 6.009543], [5.094838, 5.332937, 14.030074], [3.541743, 2.678062, 6.011942], [3.53783, 2.665081, 14.030074], [3.428407, 2.671371, 22.133604], [0.029411, -0.004115, -0.025994], [0.0, 0.0, 8.017185], [-0.004898, 0.003577, 16.051104], [2.8265, 2.8265, 8.017185], [2.815067, 2.828626, 16.057333], [0.000264, 0.014261, 4.007842], [0.0, 0.0, 12.025777], [0.016296, 0.052086, 20.061042], [2.853942, 2.856954, 4.021251], [2.8265, 2.8265, 12.025777], [2.762385, 2.81267, 20.067982], [2.863531, 5.463001, 2.005584], [2.876827, 5.392063, 10.021481], [2.881574, 5.40804, 18.085263], [5.552137, 2.547947, 1.977658], [5.563016, 2.540312, 10.021481], [5.538565, 2.5464, 18.125223], [2.777734, 0.270987, 6.015984], [2.776173, 0.260937, 14.030074], [0.09415, 3.115927, 6.015232], [0.089984, 3.112688, 14.030074], [0.057622, 3.202156, 21.839849], [1.158092, 1.56614, 23.575806], [1.413247, 1.413289, 31.454506], [1.418789, 1.406341, 39.17549], [4.063226, 1.249317, 24.319424], [4.239747, 1.413211, 31.961124], [4.230545, 1.4171, 39.692412], [4.021065, 1.374142, 0.500988], [1.459855, 4.253662, 23.606757], [1.413253, 4.239789, 31.454506], [1.396754, 4.227754, 39.17682], [4.307423, 4.09126, 24.308518], [4.239753, 4.239711, 31.961124], [4.226899, 4.240729, 39.693245], [4.424385, 4.018108, 0.543687], [0.39949, 5.582275, 25.889337], [0.369681, 5.65284, 33.639926], [0.366306, 5.639714, 41.363473], [2.416031, 2.742003, 25.902818], [2.456819, 2.82634, 33.639926], [2.429383, 2.807596, 41.368229], [1.492991, 1.313535, 28.085284], [1.413247, 1.413289, 35.825347], [1.315584, 1.470558, 43.578664], [4.337547, 1.490269, 27.573084], [4.239747, 1.413211, 35.318728], [4.149316, 1.309176, 43.033686], [1.334397, 4.145957, 28.079754], [1.413253, 4.239789, 35.825347], [1.509961, 4.292286, 43.555084], [4.141874, 4.315508, 27.565533], [4.239753, 4.239711, 35.318728], [4.302044, 4.115452, 43.011891], [5.120054, -0.219778, 22.137916], [5.290871, -0.022034, 29.760355], [5.283319, 0.00016, 37.504149], [5.216112, -0.144343, 45.178862], [3.18574, 2.806825, 29.762228], [3.196181, 2.82666, 37.504149], [3.228497, 2.736197, 45.247572], [-0.088397, 0.153592, 23.968537], [0.0, 0.0, 31.707815], [-0.001637, -0.097161, 39.454551], [2.850481, 2.940618, 23.960772], [2.8265, 2.8265, 31.707815], [2.822109, 2.731316, 39.431465], [2.751192, 2.861406, -0.04622], [0.010006, 0.127212, 27.82701], [0.0, 0.0, 35.572038], [-0.020428, 0.100594, 43.337184], [2.815285, 2.95167, 27.82431], [2.8265, 2.8265, 35.572038], [2.82987, 2.921262, 43.273269], [2.81582, 0.182988, 26.038961], [2.862482, 0.000333, 33.639926], [2.845079, -0.017533, 41.347219], [5.65754, 3.040186, 25.994416], [5.617018, 2.826833, 33.639926], [5.617254, 2.80266, 41.344742], [2.747933, 5.878657, 21.9707], [2.805678, 5.728807, 29.809341], [2.790518, 5.652667, 37.504149], [2.817815, 5.789812, 45.109], [0.019198, 2.904545, 29.804842], [0.035982, 2.826167, 37.504149], [-0.008442, 2.988773, 45.12848]]}}, "run_times": ["r²SCAN relaxation of a strained layer in the DFT code, 4 runs (20 atoms): 39 to 118 s each on 16 vCPUs (AMD EPYC, Intel Xeon).", "r²SCAN bands and permittivity of a strained layer in the DFT code, 2 runs (20 atoms): 72 to 88 s each on 16 vCPUs (AMD EPYC, Intel Xeon).", "r²SCAN, HSE06, dielectric-dependent hybrid and spin–orbit levels of a strained layer in the DFT code, 2 runs (20 atoms): 155 s each on 16 vCPUs (AMD EPYC, Intel Xeon).", "r²SCAN relaxation of the superlattice (120 atoms): 336 s on 16 vCPUs (Intel Xeon)."]}